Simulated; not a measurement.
{"formula": "SrSeO4", "space_group": "P2_1/c", "property": "relaxed structure and ground state", "method": {"name": "RPBE", "program": "dft", "in_general": "The crystal is relaxed with density functional theory in a plane-wave PAW code, using RPBE, a GGA functional, with spin. DFT starts from a learned potential's guess (PET-MAD or PET-OMat) where that lies near the starting structure, and from the starting structure too where the guess goes far. A few collinear magnetic orders are tried wherever a moment survives, and the relaxation keeps the starting symmetry unless such an order lowers it. All this is at 0 K, for perfectly ordered crystals, without zero-point energy, spin–orbit coupling, a Hubbard U or long-range dispersion forces."}, "structure": {"cell": {"a": 7.07, "b": 7.627, "c": 8.923, "beta": 126.08}, "sites": [["Sr", "4e", 0.1932, 0.1549, 0.2863], ["Se", "4e", 0.3036, 0.6611, 0.1937], ["O", "4e", 0.1172, 0.668, 0.6144], ["O", "4e", 0.1838, 0.5064, 0.2466], ["O", "4e", 0.3335, 0.6009, 0.0281], ["O", "4e", 0.4233, 0.211, 0.1279]], "relaxed_in": "RPBE", "starting_structure": "a measured one from the Crystallography Open Database", "before_relaxation": {"space_group": "P2_1/c", "cell": {"a": 6.874, "b": 7.34, "c": 8.656, "beta": 127.08}, "sites": [["Sr", "4e", 0.1779, 0.1577, 0.2792], ["Se", "4e", 0.3078, 0.6651, 0.1936], ["O", "4e", 0.1158, 0.6625, 0.6154], ["O", "4e", 0.1932, 0.5052, 0.2484], ["O", "4e", 0.3257, 0.6094, 0.0192], ["O", "4e", 0.412, 0.2167, 0.1248]]}}, "values": {"volume_Å3_per_atom": 16.2, "density_g_per_cm3": 3.94, "formation_energy_eV_per_atom": -1.54, "band_gap_eV": 3.65, "least_direct_gap_eV": 3.65, "magnetic_order": "none"}, "measured": ["Measured at an unlisted temperature: a = 6.874 Å, b = 7.340 Å, c = 8.656 Å and β = 127.08° (Effenberger and Pertlik, Zeitschrift für Kristallographie, 1986; COD 9014342). The relaxed volume is 11.6% larger. In the measured cell, the relaxed fractional coordinates put every atom within 0.09 Å of its measured place."], "notes_on_the_results": {"notes": ["Relaxed SrSeO₄: space group P2_1/c, 24 atoms in the primitive cell, 16.20 Å³ per atom, 3.94 g/cm³", "Neighbours: Sr has 9 O at 2.63 to 3.12 Å [1 more O at 3.59 Å]. Se has 4 O (2 at 1.67 and 2 at 1.68 Å) [SeO₄ tetrahedron, angles 103 to 114°]. O1 has 1 Se at 1.68 Å and 3 Sr (1 at 2.78, 1 at 2.89 and 1 at 3.12 Å). O2 has 1 Se at 1.67 Å and 2 Sr at 2.70 and 2.75 Å. O3 has 1 Se at 1.68 Å and 2 Sr at 2.63 and 2.75 Å. O4 has 1 Se at 1.67 Å and 2 Sr at 2.67 and 2.75 Å. The shortest Sr–Se distance is 3.46 Å.", "Formation energy: −1.540 eV per atom, from fcc Sr (space group Fm-3m, ferromagnetic in RPBE, unlike the real metal), trigonal Se (space group P3_121) and O₂ molecules.", "Magnetism: no moments survive from a start with parallel spins.", "Band gap (RPBE): 3.65 eV, direct, at Γ."]}, "run_times": {"this_calculation": ["The learned potential PET-MAD, first guess at the structure, which DFT may not use (24 atoms): 9 s on 4 vCPUs (Intel Xeon).", "RPBE single point (24 atoms, 36 k-points, spin-polarised): 19 s on 4 vCPUs (AMD EPYC).", "RPBE single point (24 atoms, 120 k-points): 7 s on 16 vCPUs (AMD EPYC).", "RPBE relaxation (24 atoms, 36 k-points, 7 steps): 23 s on 16 vCPUs (Intel Xeon).", "RPBE single point with band energies (24 atoms, 24 k-points, bands at 72 k-points): 19 s on 16 vCPUs (Intel Xeon).", "RPBE single point with band energies (24 atoms, 24 k-points, bands at 12 k-points): 11 s on 4 vCPUs (AMD EPYC).", "Together these used 16 vCPU-minutes."]}}